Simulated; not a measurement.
{"formula": "Li2Yb5O4(BO3)3", "space_group": "P2_1/m", "property": "magnetic ordering temperature, exchange couplings and magnons", "method": {"name": "r²SCAN fit to collinear orders' energies, with a classical Monte Carlo", "program": "The DFT code and UppASD 6.0.2", "known_error": "Our tests had too few crystals with such spins to give its error."}, "notes": ["These values belong to the calculated collinear order, which may well not be the real one, and another order would have others.", "The couplings are from the energies of collinear orders, with the relaxed crystal held. 23 runs were made, in cells of up to 92 atoms. The k-meshes have 18 to 36 points.", "The Curie–Weiss temperature is much rougher than an ordering temperature, and can have the wrong sign where couplings compete.", "With the same couplings, quantum spins S would have mean-field and Curie–Weiss temperatures (S + 1)/S times as large as these classical ones.", "An element's sites are numbered as they come in the structure.", "The remaining notes are on the crystal's structure and ground state.", "r²SCAN binds trivalent Yb too weakly, by about 0.6 eV for each Yb atom beyond its usual error, and divalent YbCl₂ by 0.4, in our tests against measurement. It also puts Yb's filled 4f levels too high, which narrows the gap of a compound of divalent Yb or closes it.", "Beside the open 4f shell of trivalent Ce, Eu or Yb, the gap in r²SCAN usually opens at the 4f levels, and was 4 to 8 times too narrow in our tests on five oxides.", "With spin–orbit coupling a gap in r²SCAN is usually too narrow, so it needn't be nearer the real one than the gap without.", "r²SCAN can choose the wrong magnetic order, or give one to a crystal that really has none."], "caution": "The crystal's structure or ground state is in some doubt; see the notes after the results.", "structure": {"cell": {"a": 10.101, "b": 3.518, "c": 15.563, "beta": 105.1}, "sites": [["Li", "2e", 0.1144, 0.25, 0.054], ["Li", "2e", 0.7419, 0.25, 0.749], ["Yb", "2e", 0.0198, 0.25, 0.3013], ["Yb", "2e", 0.1406, 0.25, 0.5622], ["Yb", "2e", 0.3121, 0.25, 0.7941], ["Yb", "2e", 0.5361, 0.25, 0.3722], ["Yb", "2e", 0.6441, 0.25, 0.9988], ["B", "2e", 0.4066, 0.25, 0.1834], ["B", "2e", 0.7133, 0.25, 0.5765], ["B", "2e", 0.9094, 0.25, 0.1098], ["O", "2e", 0.0403, 0.25, 0.1615], ["O", "2e", 0.1101, 0.25, 0.7038], ["O", "2e", 0.3313, 0.25, 0.0963], ["O", "2e", 0.3458, 0.25, 0.2525], ["O", "2e", 0.3505, 0.25, 0.6548], ["O", "2e", 0.4197, 0.25, 0.9378], ["O", "2e", 0.5491, 0.25, 0.2078], ["O", "2e", 0.5804, 0.25, 0.5843], ["O", "2e", 0.7359, 0.25, 0.4925], ["O", "2e", 0.7962, 0.25, 0.1478], ["O", "2e", 0.8221, 0.25, 0.6523], ["O", "2e", 0.8779, 0.25, 0.0182], ["O", "2e", 0.9856, 0.25, 0.4321]], "relaxed_in": "r²SCAN", "starting_structure": "a measured one from the Crystallography Open Database"}, "values": {"curie_temperature_K": null}, "ground_state": {"method": "r²SCAN", "program": "dft", "energy_above_hull_meV_per_atom": 11, "magnetic_order": "ferrimagnetic", "kind_of_order_is_decided_in_this_method": false}, "notes_on_the_results": {"notes": ["Because of the f moments of Yb, none of the figures below is given as a value.", "They are fitted to E = −Σ J e·e over pairs of unit vectors, so a positive J favours parallel spins. There are 17 couplings, out to 5.2 Å, which take in those of longer bonds. The fit has no separate term for 2 bonds within that reach, the shortest at 5.01 Å, so their couplings are either missing or taken in by others. The model lacks a coupling between spins two steps apart along a row of neighbours, at 7.0 Å, which no order in a merely doubled cell can show. The fit misses the energies by 0.02 meV per spin, where those energies span 2.7 meV per spin. The spins are Yb1 1.0, Yb2 1.0, Yb3 1.0, Yb4 1.0 and Yb5 1.0 μB, by the orders' net moments. Spin–orbit coupling is left out, and the functional describes the f moments of Yb badly, so what follows may be far from the truth.", "The chief couplings in meV, each with the first atom's number of such neighbours and how their spins lie: Yb5–Yb5 +0.81 (2 at 3.41 Å, parallel), +0.49 (2 at 3.52 Å, parallel); Yb1–Yb2 +0.88 (2 at 3.47 Å, parallel), −1.77 (1 at 3.92 Å, opposed); Yb2–Yb2 +0.71 (2 at 3.47 Å, opposed), +0.28 (2 at 3.52 Å, parallel); Yb1–Yb1 +0.30 (2 at 3.52 Å, parallel); Yb3–Yb3 +0.11 (2 at 3.52 Å, parallel); Yb4–Yb4 +0.71 (2 at 3.52 Å, parallel), −0.09 (2 at 4.58 Å, opposed); Yb2–Yb3 +0.48 (1 at 3.57 Å, half opposed); Yb3–Yb5 +0.73 (2 at 3.60 Å, parallel), +0.64 (1 at 3.98 Å, parallel); Yb2–Yb4 +0.18 (2 at 3.61 Å, parallel); Yb1–Yb3 +0.35 (2 at 3.73 Å, half opposed); Yb3–Yb4 +0.16 (2 at 3.77 Å, half opposed); Yb1–Yb5 −0.49 (1 at 5.22 Å, half opposed).", "All of one atom's couplings add up to: Yb1 +4.13, Yb2 +3.04, Yb3 +2.32, Yb4 +1.95, Yb5 +4.70 meV. In such a sum each counts as positive where it favours this order. In the model, parallel spins lie 0.26 meV per spin above this order, with the structure held.", "Cooled in UppASD, the model ends in another collinear order, 0.20 meV per spin below this order. That gain is 11.0% of the cooled state's energy. In that state the Yb1–Yb3 pairs at 3.73 Å that are opposed in this order have a mean cosine of +1.00, and the Yb1–Yb5 pairs at 5.22 Å that are opposed in this order have a mean cosine of +1.00.", "In a classical Monte Carlo (UppASD) the cooled state orders at 6.8 K, against 15 K in mean field. That state isn't the collinear order that was calculated. Many other orders have almost the same energy, and the order in which the simulated sample began may only be frozen in, so the Monte Carlo's figure is an upper bound. The Curie–Weiss temperature is +10 K for these classical spins. In a ferrimagnet the Curie–Weiss temperature describes only the susceptibility far above the transition, and says little about the transition itself.", "The remaining notes are on the crystal's structure and ground state.", "The magnetic order is undecided, since the lowest states are too close to rank with confidence.", "The ground state's band edges weren't searched for again with spin–orbit coupling, so its gap with that may be too wide."]}, "run_times": {"this_property": ["r²SCAN single point, 23 runs (spin-polarised): from 19 s (46 atoms, 36 k-points) to 3.3 min (92 atoms, 18 k-points) on 16 vCPUs (AMD EPYC), summing to 27 min.", "UppASD, classical Heisenberg Monte Carlo temperature scan with the model's ground state (10 spins and 44 couplings per cell, supercells of some thousands of spins): 97 s on 16 vCPUs (AMD EPYC).", "Together these used 7.6 vCPU-hours."]}}